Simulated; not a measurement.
{"formula": "La5Cu2Sn", "space_group": "I4/mcm", "property": "relaxed structure and formation energy", "method": {"name": "r²SCAN", "program": "dft", "known_error": "On alloys and other crystals with few anions or none in our tests, it missed measured formation enthalpies by 0.05 eV per atom and volumes by 1.5% on average. Its competing phases and elements may have used any of our builds. Put on one zero, their energies agreed within 0.13 meV per atom in nine of ten, but about one magnetic run in fifty ended in another state."}, "notes": ["A learned potential took the relaxation's first steps, and DFT finished it. No distortion of lower symmetry was looked for, except any that an order of spins or orbitals brings, so the crystal may be unstable against one.", "The values with spin–orbit coupling rest on a further run, with no atom moved and the spins started along c. All the others leave it out.", "The hull is built from a list of measured and predicted phases of these elements, in the same method. Most of those were relaxed by a learned potential and then loosely by DFT, which in a few left the potential's cell as it was.", "In our tests the cohesive energies of 22 transition metals missed by 0.4 eV per atom on average, and a compound carries its elements' errors in proportion.", "The states at the Fermi level are averaged over about 0.1 eV.", "A label such as La1 counts that element's sites, in the structure's order.", "The formation energy is relative to double hcp La, fcc Cu and grey Sn.", "Our list of phases has no other structure of this formula, so none was compared.", "r²SCAN puts grey tin, the reference for Sn, about 0.1 eV per atom too far below white tin, the metal (against the real difference in Mehl et al., arXiv:2010.07168). So a metal's formation energy can be about 0.1 eV too high for each Sn atom, as our fit to measured intermetallics also finds, with a wide scatter. That changes its energy above the hull only where elemental Sn is a competing phase."], "caution": "Some of these results are doubtful; see the notes after them.", "values": {"formation_energy_eV_per_atom": -0.34, "energy_above_hull_meV_per_atom": 22, "cohesive_energy_eV_per_atom": 4.18, "band_gap_eV": 0.0, "states_at_fermi_level_per_eV_per_atom": 0.95, "unenhanced_sommerfeld_coefficient_mJ_per_K2_per_mol_of_atoms": 2.24, "density_g_per_cm3": 6.6, "volume_Å3_per_atom": 29.59, "magnetic_order": "ferromagnetic", "kind_of_order_is_decided_in_this_method": true, "net_moment_μB_per_formula_unit": 1.15, "formation_energy_with_spin_orbit_eV_per_atom": -0.342, "band_gap_with_spin_orbit_eV": 0.0, "dimensions_of_bonding": 3, "is_polar": false, "nearest_neighbours_Å": {"Cu–Cu": 2.96, "La–Cu": 3.06, "La–Sn": 3.39}, "neighbours": {"La1": "4 Cu at 3.30 Å, 2 Sn at 3.39 Å and 8 La at 3.69 Å", "La2": "3 Cu (2 at 3.06 and 1 at 3.21 Å), 2 Sn at 3.47 Å and 7 La at 3.65 to 3.93 Å", "Cu": "1 Cu at 2.96 Å and 8 La (4 at 3.06, 2 at 3.21 and 2 at 3.30 Å)", "Sn": "10 La (2 at 3.39 and 8 at 3.47 Å)"}, "lowest_mixture_of_other_formulas": [{"formula": "La2Cu", "space_group": "Pnma", "share_of_atoms": 0.5, "formation_energy_eV_per_atom": -0.115, "structure_is_by_analogy": true}, {"formula": "La5Sn3", "space_group": "P6_3/mcm", "share_of_atoms": 0.333, "formation_energy_eV_per_atom": -0.832, "structure_is_from": "the Materials Project"}, {"formula": "LaCu", "space_group": "Pnma", "share_of_atoms": 0.167, "formation_energy_eV_per_atom": -0.162, "structure_is_from": "the Materials Project"}], "energy_above_that_mixture_meV_per_atom": 22}, "structure": {"cell": {"a": 8.35, "c": 13.579}, "sites": [["La", "4c", 0, 0, 0], ["La", "16l", 0.1577, 0.6577, 0.1424], ["Cu", "8h", 0.3748, 0.8748, 0], ["Sn", "4a", 0, 0, 0.25]], "relaxed_in": "r²SCAN", "before_relaxation": {"source": "a calculated one from the Alexandria database", "space_group": "I4/mcm", "cell": {"a": 8.353, "c": 13.521}, "sites": [["La", "4c", 0, 0, 0], ["La", "16l", 0.1569, 0.6569, 0.1428], ["Cu", "8h", 0.3732, 0.8732, 0], ["Sn", "4a", 0, 0, 0.25]]}}, "notes_on_the_results": {"notes": ["The relaxed crystal is itself among the listed phases, one from Alexandria.", "DFT often gives a metal weak moments that the real one lacks, so this one's may not be real.", "Its states at the Fermi level have no value with spin–orbit coupling, since the ground state and the further runs with it and without it don't all have the same net moment, which may or may not be the coupling's doing."]}, "run_times": {"relaxation_and_ground_state": ["The learned potential PET-MAD, first guess at the structure, which DFT may not use (16 atoms): 17 s on 4 vCPUs (AMD EPYC).", "r²SCAN single point, 3 runs (16 atoms): from 28 s (5×5×5 k-mesh, light settings) to 75 s (3×3×3 k-mesh, spin-polarised) on 4 vCPUs (Intel Xeon), summing to 2.7 min.", "r²SCAN single point, 8 runs (spin-polarised): from 14 s (16 atoms, 128 k-points, light settings) to 53 s (32 atoms, 64 k-points, light settings) on 16 vCPUs (AMD EPYC), summing to 4.0 min.", "r²SCAN relaxation, 2 runs (16 atoms): 17 s (200 k-points, 5 steps) and 27 s (5×5×5 k-mesh, spin-polarised, 4 steps) on 16 vCPUs (AMD EPYC).", "r²SCAN single point with band energies (16 atoms, 200 k-points, bands at 61 k-points, spin-polarised): 71 s on 16 vCPUs (AMD EPYC).", "r²SCAN single point with density of states (16 atoms, 75 k-points, 600-point k-mesh for the density of states, spin-polarised): 29 s on 16 vCPUs (AMD EPYC).", "r²SCAN+SOC single point with density of states (16 atoms, 75 k-points, 600-point k-mesh for the density of states): 1.9 min on 16 vCPUs (AMD EPYC).", "Together these used 2.4 vCPU-hours."]}}